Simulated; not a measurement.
{"formula": "TmTaO4", "space_group": "P2/c", "property": "dielectric response", "method": {"name": "r²SCAN perturbation theory, at 0 K", "program": "our DFT code", "known_error": "In our tests against measurements, in r²SCAN, electronic permittivities under 5, in transition metals' compounds, were typically 10% off (4 crystals), and static ones under 20 were 4% off (85, mostly measured at room temperature); in oxides with 4f in the core, three electronic ones were within 7% and four static ones under 30 were 1 to 22% off."}, "notes": ["The indices and the reflectance, at normal incidence, hold well below the gap and above the vibrations, and the polarisability is by Clausius and Mossotti's relation. A single permittivity is a mean over directions, and the single index and the reflectance follow from the mean electronic permittivity. The principal indices are listed lowest first, and the birefringence is their spread.", "Tensors have x along a and y in the plane of a and b, and a Born tensor is that of the atom at its site's listed position, with a row for each direction of the field. An element's sites are numbered in the structure's order.", "The listed frequencies are harmonic, at Γ and transverse, with each degenerate set given once. Stability away from Γ wasn't calculated.", "The values leave out spin–orbit coupling.", "The remaining notes are on the crystal's structure and ground state.", "Tm is calculated as trivalent, with its 4f electrons held in the core, so their moment and levels are left out. Its PAW file is pslibrary's, regenerated with an added f projector that was set by agreement with VASP.", "Tm's empty 4f level may really lie below the conduction band, and narrow the gap.", "The gap in r²SCAN is usually too narrow, unless a real 4f level lies inside it.", "The ground state's values with spin–orbit coupling are our DFT code's without it, plus the changes that VASP finds in r²SCAN, since our DFT code can't add it with our PAW files that hold 4f electrons in the core."], "values": {"static_permittivity": 16.4, "electronic_permittivity": 4.33, "ionic_permittivity": 12.1, "refractive_index": 2.08, "principal_refractive_indices": [2.051, 2.059, 2.13], "birefringence": 0.079, "reflectance_below_the_gap": 0.123, "electronic_polarisability_Å3_per_formula_unit": 8.92, "static_permittivity_tensor": [[20.0, 0, 3.7], [0, 13.8, 0], [3.7, 0, 15.5]], "electronic_permittivity_tensor": [[4.44, 0, 0.15], [0, 4.24, 0], [0.15, 0, 4.3]], "born_charges_e": [{"site": "Tm", "mean": 4.15, "tensor": [[4.62, 0, 0.13], [0, 3.8, 0], [0.15, 0, 4.04]]}, {"site": "Ta", "mean": 5.53, "tensor": [[5.51, 0, 0.36], [0, 5.59, 0], [0.44, 0, 5.5]]}, {"site": "O1", "mean": -2.44, "tensor": [[-2.55, -1.0, -0.81], [-1.1, -2.57, -0.33], [-0.89, -0.3, -2.18]]}, {"site": "O2", "mean": -2.41, "tensor": [[-2.51, 0.09, 0.56], [0.02, -2.12, -0.51], [0.59, -0.5, -2.59]]}], "infrared_active_frequencies_cm-1": [133, 134, 153, 195, 262, 265, 306, 318, 389, 420, 541, 555, 623, 661, 802], "permittivity_that_each_adds": [0.38, 1.76, 0.94, 2.06, 0.03, 1.28, 2.05, 0.1, 0.99, 0.69, 0.79, 0.05, 0.33, 0.57, 0.04], "other_optical_frequencies_cm-1": [104, 107, 125, 145, 182, 182, 219, 286, 287, 362, 421, 436, 511, 513, 671, 675, 708, 822], "highest_polar_longitudinal_frequency_cm-1": 834}, "structure": {"cell": {"a": 5.058, "b": 5.388, "c": 5.244, "beta": 96.21}, "sites": [["Tm", "2e", 0, 0.2339, 0.25], ["Ta", "2f", 0.5, 0.6988, 0.25], ["O", "4g", 0.2485, 0.0793, 0.5942], ["O", "4g", 0.2647, 0.437, 0.9923]], "relaxed_in": "r²SCAN", "starting_structure": "a calculated one from the Materials Project"}, "ground_state": {"method": "r²SCAN", "program": "our DFT code", "energy_above_hull_meV_per_atom": 0, "magnetic_order_without_4f_moments": "none"}, "notes_on_the_results": {"notes": ["Of the 12.1 that the ions add to the mean permittivity, 2.06 comes from the vibration at 195 cm⁻¹ (kinetic energy 89% O and 10% Tm), 2.05 from that at 306 cm⁻¹ (87% O and 11% Ta) and 1.76 from that at 134 cm⁻¹ (43% Tm, 37% O and 20% Ta). The lowest vibration that adds 0.1 or more is at 133 cm⁻¹ (56% Tm and 39% Ta), and adds 0.38. The polar vibrations' mean frequency, weighted by what each adds and taken over inverse squares, is 211 cm⁻¹.", "The lowest optical vibration's kinetic energy is 52% Tm, 36% Ta and 12% O, and the highest one's 97% O.", "The structure's symmetry forbids piezoelectricity."]}, "run_times": {"this_property": ["Our DFT code, r²SCAN DFPT Γ-point phonons, permittivity and Born charges with their ground state (12 atoms, 72 k-points, 288-point k-mesh for the field's response in a reduced basis, 8×8×8 k-mesh for the sum of the electric susceptibility): 3.2 min on 16 vCPUs (AMD EPYC)."]}}